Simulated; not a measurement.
{"formula": "Cs2BiBr5", "space_group": "Pnma", "property": "electric field gradients and quadrupole couplings", "method": {"name": "r²SCAN+rVV10", "program": "dft", "known_error": "In our tests on 74 crystals, 83 quadrupole couplings of various elements lay typically 10% from the measured ones, and within 25% four times in five, though small ones can be far off."}, "notes": ["The gradients are for atoms at rest. Vzz is the tensor's principal value of largest size. A coupling is the size of eQVzz/h, for the isotope's tabulated quadrupole moment Q (Stone, IAEA, INDC(NDS)-0833, 2021, and for Bi arXiv:2503.19488). A site's number counts its element's sites in the structure's order. The gradients are calculated with harder PAW data than usual, which can change the gradients at elements other than Bi by about a tenth.", "Spin–orbit coupling is left out, which can move the gradients at and beside Bi. In our tests it moved some heavy elements' by next to nothing, and Bi's in Bi₂Se₃ by over half.", "The remaining notes are on the crystal's structure and ground state.", "Without spin–orbit coupling, the gap in r²SCAN+rVV10 of a compound of Pb, Bi or Po can be far wider than the real one, as it is in PbTe and Bi₂Te₃.", "With spin–orbit coupling a gap in r²SCAN+rVV10 is usually too narrow, so it needn't be nearer the real one than the gap without."], "caution": "Some of these results are doubtful; see the notes after them.", "structure": {"cell": {"a": 13.852, "b": 9.612, "c": 8.883}, "sites": [["Cs", "8d", 0.1668, 0.0106, 0.0849], ["Bi", "4c", 0.0004, 0.25, 0.5538], ["Br", "4c", 0.0169, 0.25, 0.8939], ["Br", "4c", 0.1863, 0.25, 0.4062], ["Br", "4c", 0.3019, 0.25, 0.8644], ["Br", "8d", 0.0594, 0.552, 0.6711]], "relaxed_in": "r²SCAN+rVV10", "starting_structure": "a calculated one from the Alexandria database"}, "values": {"sites": {"Cs": {"Vzz_1e21_V_per_m2": 3.55, "asymmetry": 0.87, "isotope": "133Cs", "quadrupole_coupling_size_MHz": 0.294, "highest_NQR_line_MHz": 0.058}, "Bi": {"Vzz_1e21_V_per_m2": 18.4, "asymmetry": 0.28, "Vzz_axis": "along b", "isotope": "209Bi", "quadrupole_coupling_size_MHz": 188, "highest_NQR_line_MHz": 31.1}, "Br1": {"Vzz_1e21_V_per_m2": 17.5, "asymmetry": 0.08, "isotope": "79Br", "quadrupole_coupling_size_MHz": 131, "highest_NQR_line_MHz": 65.3}, "Br2": {"Vzz_1e21_V_per_m2": 20.0, "asymmetry": 0.05, "isotope": "79Br", "quadrupole_coupling_size_MHz": 150, "highest_NQR_line_MHz": 74.8}, "Br3": {"Vzz_1e21_V_per_m2": 22.8, "asymmetry": 0.23, "isotope": "79Br", "quadrupole_coupling_size_MHz": 170, "highest_NQR_line_MHz": 85.9}, "Br4": {"Vzz_1e21_V_per_m2": 21.1, "asymmetry": 0.67, "isotope": "79Br", "quadrupole_coupling_size_MHz": 158, "highest_NQR_line_MHz": 84.4}}}, "ground_state": {"method": "r²SCAN+rVV10", "program": "dft", "energy_above_hull_meV_per_atom": 25, "magnetic_order": "none"}, "notes_on_the_results": {"notes": ["By Löwdin's projections, Bi's p orbital along the axis of Vzz holds 0.63 electrons, and the two across it 0.67 each on average. These counts move charge from anions to cations, so they compare only between sites with like neighbours, and to about 0.03 electron. So small an imbalance says little about the gradient.", "Where the asymmetry is near 1, Vzz's sign and axis say little.", "The remaining notes are on the crystal's structure and ground state.", "The ground state's band edges weren't searched for again with spin–orbit coupling, so its gap with that may be too wide."]}, "run_times": {"this_property": ["r²SCAN+rVV10 single point with electric field gradients (32 atoms, 36 k-points, 800 eV cutoff): 1.8 min on 16 vCPUs (Intel Xeon).", "r²SCAN+rVV10 single point (32 atoms, 36 k-points): 52 s on 16 vCPUs (AMD EPYC).", "Together these used 42 vCPU-minutes."]}}